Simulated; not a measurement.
{"formula": "TlNpH2Cl8", "space_group": "P-1", "property": "a calculation that gave no result", "of": {"calculation": "a calculation of field gradients", "settings": {"element": "Cl", "spin_orbit": false}}, "method": {"name": "a calculation of field gradients, for the crystal as relaxed in r²SCAN+rVV10", "program": "dft"}, "notes": ["The remaining notes are on the crystal's structure and ground state.", "A partly filled 5f shell has several states in r²SCAN, and a calculation can end in one that is up to 0.1 eV per atom above the lowest, with another gap and another ranking of the magnetic orders.", "The ground state's moments on neptunium are the spins alone, without the orbital moments that spin–orbit coupling brings. The real moments on neptunium, and their order, may be quite different, or they may vanish.", "r²SCAN puts the filled 5f levels of neptunium too high and the empty ones too low, so the real gap may be much wider than r²SCAN's, as it was by 1.5 to 2 eV in our tests of three dioxides. The ground state leaves out spin–orbit coupling, which may narrow its gap.", "r²SCAN+rVV10 can choose the wrong magnetic order, or give one to a crystal that really has none."], "caution": "The crystal's structure or ground state is in some doubt; see the notes after the results.", "structure": {"cell": {"a": 6.233, "b": 6.37, "c": 7.908, "alpha": 74.31, "beta": 81.86, "gamma": 82.22}, "sites": [["Tl", "1a", 0, 0, 0], ["Np", "1g", 0, 0.5, 0.5], ["H", "2i", 0.4012, 0.1595, 0.2747], ["Cl", "2i", 0.2204, 0.125, 0.5607], ["Cl", "2i", 0.323, 0.6742, 0.3232], ["Cl", "2i", 0.1112, 0.5492, 0.7787], ["Cl", "2i", 0.4475, 0.2138, 0.1043]], "relaxed_in": "r²SCAN+rVV10", "starting_structure": "a calculated one from the Alexandria database"}, "ground_state": {"method": "r²SCAN+rVV10", "program": "dft", "energy_above_hull_meV_per_atom": 30, "magnetic_order": "antiferromagnetic"}, "notes_on_the_results": {"notes": ["The electrons settled in another state when they were calculated again.", "The remaining notes are on the crystal's structure and ground state.", "The crystal's relaxation moved far from the starting structure.", "The crystal's strongest bonds, judged by their lengths, formed chains before its relaxation, and now form a three-dimensional network.", "Relaxing the crystal in its magnetic order failed or led to another order, so its structure is not its own minimum."]}, "run_times": {"this_calculation": ["r²SCAN+rVV10 single point with electric field gradients, 3 runs (24 atoms, 72 k-points, spin-polarised): 2.8 to 5.3 min each on 16 vCPUs (Intel Xeon), summing to 13 min."]}}